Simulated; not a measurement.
{"formula": "Sr2CaP2", "space_group": "Ibam", "property": "point defect", "of": {"defect": "interstitial Ca"}, "method": {"name": "r²SCAN+rVV10 supercell at one k-point, searched from several starting structures in PBEsol, corrected for its size, and set against HSE06's band edges", "program": "VASP 6.6.1, with our DFT code for the band edges and the permittivity, and pydefect 0.10.1 for the correction"}, "notes": ["Charges from +2 to 0 were calculated, in a supercell of 50 atoms whose images lie 11.9 Å apart. There, at one mean-value k-point, away from Γ, VASP relaxed seven defect structures with PBEsol, and then, with r²SCAN+rVV10, the best at each charge that the defect held. A relaxation stops, often at its first step in the second functional, once it is predicted to gain under 4 meV more in the first or 8 meV in the second, and that gain is counted. One that runs out of steps may have up to 50 meV left. The size correction (after Kumagai and Oba) uses a static permittivity of 11 to 43 by axis.", "The remaining notes are on the crystal's structure and ground state.", "The gap in r²SCAN+rVV10 is typically 20 to 30% too narrow, by our tests."], "caution": "Some of these results are doubtful; see the notes after them.", "values": {"host_band_gap_eV": 1.96, "stable_charges": [2, 1, 0], "further_charges_may_be_stable": true, "transition_levels": [{"charges": "+2/+1", "above_valence_band_eV": 1.78, "below_conduction_band_eV": 0.18}, {"charges": "+1/0", "above_valence_band_eV": 1.84, "below_conduction_band_eV": 0.12, "kind": "probably a shallow donor"}], "formation_energy_with_fermi_level_at_valence_band_top_eV": {"+2": -0.64, "+1": 1.14, "0": 2.98}, "formation_energy_with_fermi_level_in_mid_gap_eV": 1.33, "growth_for_these_energies": {"favours_the_defect": "most", "chemical_potentials_from_elements_at_0_K_eV": {"Ca": -0.61}, "in_equilibrium_with": ["the phases into which the crystal would decompose, in its place", "solid Sr₃P₂ from the Materials Project", "solid SrCa₂P₂ from Alexandria", "solid Sr₅P₃ (structure by analogy)"]}, "opposite_growth": {"chemical_potentials_from_elements_at_0_K_eV": {"Ca": -1.19}, "in_equilibrium_with": ["the phases into which the crystal would decompose, in its place", "solid Sr₃P₂ from the Materials Project", "solid SrCa₂P₂ from Alexandria", "solid Sr₅P₄ (structure by analogy)"], "adds_to_formation_energy_eV": 0.59}, "unpaired_electrons": {"+2": 0, "+1": 1, "0": 2}}, "structure": {"cell": {"a": 7.665, "b": 11.888, "c": 6.544}, "sites": [["Sr", "8j", 0.1401, 0.3535, 0], ["Ca", "4a", 0, 0, 0.25], ["P", "8j", 0.2471, 0.1105, 0]], "relaxed_in": "r²SCAN+rVV10", "starting_structure": "a calculated one from the Alexandria database"}, "ground_state": {"method": "r²SCAN+rVV10", "program": "our DFT code", "energy_above_hull_meV_per_atom": 49, "magnetic_order": "none"}, "notes_on_the_results": {"notes": ["Aligned by the mean electrostatic potential, HSE06's valence-band top lies 0.29 eV below r²SCAN+rVV10's, and its conduction-band bottom 0.13 eV above r²SCAN+rVV10's, whose gap is 1.54 eV with the supercell's settings. Unless it is said below, a deep level stays put while those edges move, so its depth changes by that edge's shift.", "At a charge of +1 and 0 the electron has a wide orbital made of the band's own states, so that electron's energy is counted from the conduction-band bottom, and moves with it from r²SCAN to HSE06.", "At a charge of +2, it has 4 P at 2.78 Å and 4 Sr at 3.13 to 3.17 Å. At a charge of +1, with one unpaired electron and 43% of the atoms' spin on three Sr and two Ca, it has 4 P at 2.76 to 2.81 Å and 4 Sr at 3.12 to 3.18 Å. At a charge of 0, with two unpaired electrons and 60% of the atoms' spin on three Ca and four Sr, it has 4 P at 2.77 Å and 4 Sr at 3.15 to 3.18 Å.", "These energies put the crystal 49 meV per atom above its competing phases of other formulas, so it is taken as level with them, which narrows the chemical potentials' range or fixes them. From its element at 0 K, whatever else that would form, it costs 0.61 eV less.", "The following capture's numbers are only for information, and aren't settled, since a carrier has a wide orbital, which so small a cell confines. At a charge of +1 the defect can capture a hole from the valence-band top, which frees 1.78 eV. The atoms then move, by 1.6 amu^½ Å in mass-weighted distance, and give 0.21 eV to phonons, so the emission peaks at 1.57 eV. Of that relaxation, 0.14 eV is the correction for the cell's size, mostly for the ions' polarisation beyond it. The motion and its forces are only those within the cell. They relax too little within the cell for the phonons' energy to be told from noise, but by a classical estimate the band is 0.25 eV wide at half its height at 300 K. As it came, that energy is 26 meV, for a Huang–Rhys factor of 8.1, which is only for information. The two states' parabolas cross 2.9 eV up, which is the classical barrier to capture without light. Any error in HSE06's gap passes into these energies.", "No run was made at a negative charge, since the search stops where PBEsol shows no level of the defect's own for more electrons, so such a state isn't ruled out.", "With the Fermi level less than 0.32 eV above the valence-band top its energy is below zero, so it would form until it had pushed the Fermi level back.", "The level (+1/0) is probably shallow, since nearly all of its depth is the correction for the cell's size. The charge +1 is stable by only 0.03 eV, which is within this method's error, so it may not be stable at all. Each charge's spin was chosen at a k-point that splits degenerate levels, and in PBEsol unless another came close there, so a higher one may be the true one. Only its likeliest places were calculated, so a lower one may have been missed. Only the nearest neighbours are listed, so longer bonds may be left out."], "on_the_method": {"known_error": "This sort of defect wasn't checked systematically, but donors' levels deeper than 0.1 eV were 0.4 eV from measured ones on average, and anion vacancies' 0.6 eV; formation energies were 0.5 eV off for Schottky and Frenkel pairs, nearly all in halides, and a like calculation of neutral oxygen vacancies was 0.8 eV off."}}, "run_times": {"this_property": ["Our DFT code, r²SCAN single point, 2 runs (10 atoms): 6 s (32 k-points) and 10 s (144 k-points) on 4 vCPUs (AMD EPYC).", "Our DFT code, r²SCAN single point with band energies, 3 runs (10 atoms): from 7 s (32 k-points, bands at 4 k-points) to 14 s (32 k-points, bands at 63 k-points) on 4 vCPUs, summing to 33 s.", "Our DFT code, HSE06 single point with band energies (10 atoms, 32 k-points, bands at 1 k-point): 48 s on 16 vCPUs (Intel Xeon).", "Our DFT code, r²SCAN DFPT Γ-point phonons, permittivity and Born charges with their ground state (10 atoms, 48 k-points, further k-points of its own for the field's response): 56 s on 16 vCPUs (AMD EPYC).", "Our DFT code, r²SCAN DFPT Γ-point phonons with their ground state (10 atoms, 240 k-points): 97 s on 16 vCPUs (Intel Xeon).", "pydefect, finite-size charge corrections, 8 runs: 2 to 3 s each on 4 vCPUs, summing to 18 s.", "Its runs, timed or not, include those on the perfect crystal, and any on an element, but not those behind its hull of competing phases."]}}